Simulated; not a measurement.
{"formula": "Tl6WO12", "space_group": "R-3", "property": "relaxed structure and formation energy", "method": {"name": "r²SCAN", "program": "our DFT code", "known_error": "On oxides and halides in our tests, it missed measured formation enthalpies by 0.07 eV per atom and volumes by 1% on average. Its competing phases and elements may have used any of our builds. Put on one zero, their energies agreed within 0.13 meV per atom in nine of ten, but about one magnetic run in fifty ended in another state."}, "notes": ["A learned potential took the relaxation's first steps, and DFT finished it. No distortion of lower symmetry was looked for, except any that an order of spins or orbitals brings, so the crystal may be unstable against one.", "The values with spin–orbit coupling rest on a further run, with no atom moved. All the others leave it out. In our tests on six compounds, our DFT code and VASP differed by 0.01 eV per atom on average in the coupling's effect on the formation energy.", "The hull is built from a list of measured and predicted phases of these elements, in the same method. Most of those were relaxed by a learned potential and then loosely by DFT, which in a few left the potential's cell as it was.", "In our tests the cohesive energies of 22 transition metals missed by 0.4 eV per atom on average, and a compound carries its elements' errors in proportion.", "Without spin–orbit coupling, which lowers free atoms of Tl, Pb, Bi and Po, the cohesive energy is too high.", "A label such as O1 counts that element's sites, in the structure's order.", "The formation energy is relative to hcp Tl, bcc W and O₂ molecules.", "Our list of phases has no other structure of this formula, so none was compared.", "The relaxed crystal is itself among the listed phases, one from the Materials Project."], "caution": "Some of these results are doubtful; see the notes after them.", "structure": {"cell": {"a": 9.77, "c": 9.399}, "sites": [["Tl", "18f", 0.0415, 0.2555, 0.6516], ["W", "3a", 0, 0, 0], ["O", "18f", 0.0199, 0.2225, 0.3969], ["O", "18f", 0.0247, 0.1748, 0.8861]], "relaxed_in": "r²SCAN", "before_relaxation": {"source": "a calculated one from the Materials Project", "space_group": "R-3", "cell": {"a": 9.779, "c": 9.414}, "sites": [["Tl", "18f", 0.0418, 0.2556, 0.6518], ["W", "3a", 0, 0, 0], ["O", "18f", 0.02, 0.2227, 0.3972], ["O", "18f", 0.0265, 0.176, 0.886]]}}, "values": {"formation_energy_eV_per_atom": -1.108, "energy_above_hull_meV_per_atom": 0, "cohesive_energy_eV_per_atom": 3.98, "band_gap_eV": 0.55, "gap_is_direct": false, "least_direct_gap_eV": 0.57, "density_g_per_cm3": 10.27, "volume_Å3_per_atom": 13.63, "magnetic_order": "none", "formation_energy_with_spin_orbit_eV_per_atom": -1.073, "band_gap_with_spin_orbit_eV": 0.54, "least_direct_gap_with_spin_orbit_eV": 0.56, "dimensions_of_bonding": 3, "is_polar": false, "nearest_neighbours_Å": {"W–O": 1.93, "Tl–O": 2.13}, "neighbours": {"Tl": "7 O (6 at 2.13 to 2.41 and 1 at 2.75 Å)", "W": "6 O at 1.93 Å [WO₆ octahedron]", "O1": "4 Tl at 2.13 to 2.41 Å", "O2": "1 W at 1.93 Å and 3 Tl (1 at 2.32, 1 at 2.40 and 1 at 2.75 Å)"}, "shortest_distances_of_other_pairs_Å": {"Tl–Tl": 3.55, "Tl–W": 3.58}, "lowest_mixture_of_other_formulas": [{"formula": "Tl2O3", "space_group": "Ia-3", "share_of_atoms": 0.789, "formation_energy_eV_per_atom": -0.783, "structure_is_from": "the Materials Project"}, {"formula": "WO3", "space_group": "Pbcn", "share_of_atoms": 0.21, "formation_energy_eV_per_atom": -2.313, "structure_is_from": "the Materials Project"}], "energy_above_that_mixture_meV_per_atom": -3}, "notes_on_the_results": {"notes": ["With a gap as narrow as this crystal's, r²SCAN can put the wrong valley lowest, as it does in Ge.", "Through its 7 O, Tl shares edges with 8 Tl and 1 W, and corners with 2 Tl and 1 W. Through its 6 O, W shares edges with 6 Tl, and corners with 6 Tl.", "No moments survive from a start with parallel spins.", "The band gap is indirect, from a point near k = (0.17, 0, 0.13) to Γ. At their nearest, the two edges' k-points lie 0.15 Å⁻¹ apart. The least direct gap lies at Γ. Here k is in the reciprocal axes of the conventional cell.", "Spin–orbit coupling changes the gap by at most a third, and on average narrows the direct gaps by under a third of the least one, so the bands are taken not to be inverted by it.", "At its size, the gap in r²SCAN is typically 20 to 40% too narrow, by our tests, and can be under half the real one."]}, "run_times": {"relaxation_and_ground_state": ["Our DFT code, r²SCAN single point, 2 runs (19 atoms): 7 s (160 k-points) and 11 s (54 k-points, spin-polarised) on 4 vCPUs.", "Our DFT code, r²SCAN relaxation (19 atoms, 81 k-points, 5 steps): 13 s on 4 vCPUs (Intel Xeon Platinum 8488C).", "Our DFT code, r²SCAN single point with band energies (19 atoms, 100 k-points, bands at 109 k-points): 7 s on 16 vCPUs (AMD EPYC 9R45).", "Our DFT code, r²SCAN single point with band energies (19 atoms, 100 k-points, bands at 18 k-points): 15 s on 4 vCPUs (AMD EPYC).", "Our DFT code, r²SCAN single point (19 atoms, 54 k-points): 5 s on 4 vCPUs (AMD EPYC 9R45).", "Our DFT code, r²SCAN+SOC single point with band energies (19 atoms, 54 k-points, bands at 10 k-points): 25 s on 4 vCPUs (AMD EPYC 9R45).", "Our DFT code, r²SCAN+SOC single point with band energies (19 atoms, 54 k-points, with a search for the band edges over many further k-points): 14 s on 16 vCPUs (Intel Xeon).", "Together these used 11 vCPU-minutes."]}}